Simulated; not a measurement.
{"material": "amorphous SiO₂/largely crystalline HfO₂ with an oxide layer of Sr, at 10.9×10¹⁴ cations/cm²", "family": "thinner and thicker dipole layers between amorphous silica and largely crystalline hafnia", "design": {"dopant": "Sr", "codopant": null, "share": 50, "cations": 12}, "added_cations_1e14_per_cm2": {"Sr": 10.88}, "method": "Learned potentials made this structure. NEP89 quenched the two films, and PET-MAD relaxed them, and then, with every mass set to 25 u, melted the middle of the stack at 5000 K, held it at 3200 K for 4.5 ps, cooled it to 1400 K in 9 ps and then to 100 K, and relaxed it. r²SCAN at 500 eV (PAW, Γ point, dipole correction) then relaxed it for up to 12 steps, towards 0.12 eV/Å. Atoms tagged 0 stayed where the potentials put them, and those tagged 2 moved as one body. The undoped stacks' and crystalline oxides' values were calculated beforehand in the DFT code, with the same PAW files. A threshold shift is the vacuum step of a blank, which is the same stack with a layer of HfO₂, less this stack's. The blank's layer has as many cations as this one. What HSE06 adds to the blank is taken from a blank with eight. No cell was tested for whether bonds still join the silica to the hafnia.", "check_against_measurements": "At this dose the method failed its check. With La, Al and Y, mean shifts from the blank were 0.37 V off, where predicting no shift gives 0.29, though the three came out in the measured order. From the stack with no layer, which wasn't the check's zero, they were 0.20 V off. The measured values were interpolated or scaled from other doses, and the other elements and quantities are unchecked at this one. Measured with Sr alone, in other stacks: the most negative of five caps of unknown dose (Kirsch et al., Applied Physics Letters, 2008), whose shifts were 0.25 to 0.6 V in size (Sivasubramani et al., VLSI Symposium 2007).", "limits": "There is no silicon channel, gate metal or fixed charge, and the layer was put at the interface by hand. The potentials have no explicit long-range electrostatics. PET-MAD's energies favour large dipoles more than r²SCAN's do, so it probably exaggerates differences between layers. The slab's free faces can set its gap. The melt's height is fixed by an assumed volume for each oxide, which the added thickness mostly repeats.", "note": "This is one small glass. Its step scatters from glass to glass by 0.6 to 1.2 V, depending on the layer, so only the mean of many is a prediction. A state's shares are as the DFT code divides it among the atoms, and another division would give other shares.", "zero_of_the_shifts": "The blank only adds HfO₂ to HfO₂, which should shift nothing, yet its vacuum step lies 0.41 ± 0.05 V from that of the stack with no layer, for an unknown cause. So the zero of these shifts is unsure by about that much, and those from the blank were mostly more negative than the measured ones.", "threshold_shift_of_all_cells_V": {"mean": -1.608, "standard_error": 0.092, "cells": 128, "mean_from_the_stack_with_no_layer": -1.198}, "r2SCAN": {"vacuum_step_hafnia_less_silica_eV": -0.314, "slab_gap_eV": 3.729, "highest_filled_state_shares": {"O": 0.92, "Si": 0.0, "Hf": 0.0, "Sr": 0.08}, "lowest_empty_state_shares": {"O": 0.61, "Si": 0.1, "Hf": 0.07, "Sr": 0.22}, "threshold_shift_V": -2.233, "largest_force_left_eV_per_angstrom": 0.031, "dopants": {"Sr": {"effective_coordination_number": 5.33, "oxygen_bond_angstrom": 2.559, "share_of_its_oxygens_on_Si": 0.41, "share_of_its_oxygens_on_Hf": 0.5}}, "Si_O_Si_bridges": 44, "oxygens_on_one_Si": 8, "O_O_bonds": 0}, "structure_from_the_learned_potentials": {"cell_angstrom": [10.5, 10.5, 30.0], "elements": "O O Si O O O O Si Si O O Si O O O Si O O Si Si Si O O Si O O O Si O O Si Si O O O O O Si Si O O O Si Si O O Si O O Si O O O O O O O O O Si O Si Si O O O O Si Si O O Si Hf O O O Hf Hf O O O Hf O Hf O Hf Hf O O Hf Hf O O O O Hf O O O O Hf Hf O Hf Hf O O O O O O O O O Hf Hf Hf Hf O O O O O Hf O O Hf O O O O Hf O O O Hf Hf O O O Hf O O O Sr Sr Sr O O O O Sr Sr Sr O O O O Sr Sr O Sr Sr O O Sr O Sr", "tags": "100010111010110001101101111100110011101101010001000101011110010100001000112212121111212222222122211212122112112211121222122111111112122211221221111111111111111111111111", "positions_angstrom": [[7.609, 1.551, 10.322], [0.514, 7.755, 7.826], [7.578, 5.099, 5.864], [5.448, 2.96, 7.218], [1.06, 10.069, 12.831], [6.96, 9.418, 5.647], [9.123, 7.604, 11.494], [6.806, 1.52, 11.792], [3.304, 0.15, 9.356], [1.35, 4.02, 5.28], [3.223, 8.078, 14.883], [0.034, 3.964, 6.264], [2.319, 0.504, 10.667], [1.074, 6.295, 11.691], [3.249, 5.728, 5.51], [6.077, 6.374, 8.118], [7.47, 6.648, 5.29], [9.954, 6.038, 9.644], [9.082, 9.184, 11.092], [3.808, 7.034, 6.274], [4.631, 3.697, 11.228], [5.386, 2.3, 11.545], [5.039, 7.69, 5.445], [10.108, 9.868, 13.775], [9.949, 8.439, 14.503], [6.306, 10.456, 11.969], [7.492, 2.121, 13.104], [5.336, 6.416, 11.054], [6.71, 7.757, 7.551], [0.316, 5.029, 7.456], [7.92, 0.484, 9.119], [4.309, 9.075, 14.238], [4.504, 6.445, 7.648], [2.979, 3.756, 7.351], [5.189, 1.982, 17.147], [4.004, 9.353, 12.598], [9.271, 5.165, 12.263], [4.164, 3.02, 8.175], [9.945, 6.178, 11.27], [10.495, 9.665, 10.466], [4.05, 3.232, 5.027], [2.01, 6.233, 9.213], [5.555, 2.891, 5.612], [1.39, 9.784, 11.254], [9.461, 0.794, 8.458], [3.743, 1.508, 8.584], [9.966, 0.881, 6.929], [4.56, 9.829, 10.038], [0.534, 10.145, 6.616], [2.902, 4.169, 5.76], [2.411, 9.718, 8.356], [6.124, 6.222, 9.682], [6.595, 4.036, 5.1], [3.29, 3.685, 12.074], [0.008, 2.388, 6.652], [8.02, 9.547, 9.922], [5.86, 7.87, 11.561], [3.712, 6.46, 11.151], [2.169, 8.445, 10.832], [0.559, 6.25, 8.467], [9.084, 4.483, 5.699], [5.188, 9.394, 11.5], [1.488, 8.949, 7.27], [4.478, 3.804, 9.587], [8.576, 0.774, 6.119], [6.12, 1.372, 5.437], [6.996, 5.216, 7.4], [7.029, 0.372, 6.373], [2.234, 6.857, 10.681], [2.605, 8.134, 6.384], [6.599, 0.377, 7.998], [6.583, 7.89, 5.927], [1.486, 2.064, 19.694], [2.919, 0.315, 19.404], [6.525, 5.568, 24.965], [1.606, 0.32, 23.158], [4.311, 3.786, 20.728], [2.717, 9.067, 23.44], [1.098, 5.543, 17.669], [9.383, 3.819, 22.96], [5.581, 4.093, 18.99], [1.762, 5.612, 19.545], [0.643, 7.158, 20.325], [9.192, 3.637, 20.765], [4.083, 2.07, 24.929], [1.474, 9.119, 19.684], [0.131, 0.317, 24.546], [4.136, 0.321, 22.965], [9.332, 2.07, 24.92], [2.72, 2.07, 23.449], [7.967, 5.568, 23.437], [9.33, 5.573, 24.916], [6.526, 9.063, 24.965], [5.354, 1.932, 20.346], [1.274, 2.068, 24.973], [5.382, 0.315, 24.55], [4.134, 3.817, 22.965], [0.558, 4.077, 20.288], [2.904, 3.81, 19.274], [6.852, 3.816, 23.158], [4.353, 7.396, 20.721], [5.38, 7.315, 24.543], [9.862, 2.007, 19.526], [5.381, 3.816, 24.55], [7.969, 2.067, 23.442], [8.09, 3.984, 19.105], [2.999, 5.56, 21.27], [1.603, 3.818, 23.159], [5.502, 5.592, 21.112], [2.941, 8.986, 21.319], [9.381, 7.317, 22.953], [6.853, 0.317, 23.155], [7.544, 0.4, 19.184], [8.546, 4.936, 15.323], [6.582, 2.238, 18.497], [0.128, 3.818, 24.548], [6.908, 8.968, 18.632], [2.717, 5.57, 23.443], [1.273, 5.571, 24.967], [9.385, 0.322, 22.958], [8.22, 7.065, 19.062], [4.131, 7.316, 22.959], [6.526, 2.064, 24.969], [4.27, 0.306, 20.865], [8.16, 2.038, 21.392], [0.732, 0.332, 20.651], [9.16, 0.334, 20.685], [5.436, 9.404, 17.457], [3.001, 7.32, 19.207], [5.409, 9.197, 20.47], [2.942, 2.152, 21.333], [0.128, 7.318, 24.54], [8.15, 9.086, 21.355], [1.6, 7.318, 23.148], [4.083, 9.066, 24.915], [7.967, 9.067, 23.435], [6.822, 5.572, 19.626], [1.386, 1.957, 17.729], [6.851, 7.317, 23.148], [1.275, 9.065, 24.965], [9.236, 7.498, 20.737], [9.332, 9.069, 24.91], [4.081, 5.571, 24.92], [8.324, 5.566, 21.223], [4.386, 7.146, 16.813], [3.307, 0.118, 17.053], [10.164, 7.603, 16.919], [8.956, 9.916, 12.541], [1.314, 9.23, 17.728], [8.152, 9.088, 17.066], [4.497, 5.036, 15.554], [2.839, 5.412, 13.79], [9.748, 3.881, 17.233], [2.764, 1.628, 13.283], [1.636, 3.405, 14.592], [4.21, 0.138, 14.785], [5.691, 7.11, 18.98], [7.898, 2.194, 16.926], [8.033, 6.93, 13.861], [2.997, 3.61, 16.786], [9.993, 0.651, 14.719], [6.699, 0.013, 15.577], [9.794, 0.462, 17.28], [9.834, 9.161, 19.538], [5.82, 8.495, 14.48], [6.461, 3.646, 15.28], [5.586, 4.992, 11.819], [9.714, 3.25, 13.745]]}, "structure_after_r2SCAN": {"cell_angstrom": [10.5, 10.5, 30.0], "elements": "O O Si O O O O Si Si O O Si O O O Si O O Si Si Si O O Si O O O Si O O Si Si O O O O O Si Si O O O Si Si O O Si O O Si O O O O O O O O O Si O Si Si O O O O Si Si O O Si Hf O O O Hf Hf O O O Hf O Hf O Hf Hf O O Hf Hf O O O O Hf O O O O Hf Hf O Hf Hf O O O O O O O O O Hf Hf Hf Hf O O O O O Hf O O Hf O O O O Hf O O O Hf Hf O O O Hf O O O Sr Sr Sr O O O O Sr Sr Sr O O O O Sr Sr O Sr Sr O O Sr O Sr", "tags": "100010111010110001101101111100110011101101010001000101011110010100001000112212121111212222222122211212122112112211121222122111111112122211221221111111111111111111111111", "positions_angstrom": [[7.596, 1.536, 10.303], [0.514, 7.755, 7.826], [7.578, 5.099, 5.864], [5.448, 2.96, 7.218], [1.084, 9.975, 12.726], [6.96, 9.418, 5.647], [9.166, 7.649, 11.462], [6.739, 1.487, 11.737], [3.337, 0.132, 9.328], [1.35, 4.02, 5.28], [3.108, 8.076, 14.677], [0.034, 3.964, 6.264], [2.359, 0.466, 10.633], [1.063, 6.259, 11.638], [3.249, 5.728, 5.51], [6.077, 6.374, 8.118], [7.47, 6.648, 5.29], [9.934, 6.063, 9.611], [9.113, 9.208, 11.015], [3.808, 7.034, 6.274], [4.6, 3.676, 11.193], [5.329, 2.256, 11.445], [5.039, 7.69, 5.445], [10.13, 9.896, 13.641], [9.908, 8.496, 14.385], [6.271, 10.418, 11.914], [7.384, 2.09, 13.062], [5.343, 6.37, 11.036], [6.71, 7.757, 7.551], [0.316, 5.029, 7.456], [7.919, 0.479, 9.104], [4.206, 9.047, 14.026], [4.504, 6.445, 7.648], [2.979, 3.756, 7.351], [5.194, 1.998, 16.775], [3.938, 9.233, 12.383], [9.192, 5.182, 12.167], [4.164, 3.02, 8.175], [9.924, 6.198, 11.235], [10.515, 9.685, 10.363], [4.05, 3.232, 5.027], [2.018, 6.159, 9.174], [5.555, 2.891, 5.612], [1.414, 9.731, 11.158], [9.461, 0.794, 8.458], [3.743, 1.508, 8.584], [9.966, 0.881, 6.929], [4.611, 9.784, 9.918], [0.534, 10.145, 6.616], [2.902, 4.169, 5.76], [2.411, 9.718, 8.356], [6.135, 6.159, 9.667], [6.595, 4.036, 5.1], [3.245, 3.684, 12.004], [0.008, 2.388, 6.652], [8.021, 9.527, 9.862], [5.902, 7.831, 11.479], [3.72, 6.437, 11.119], [2.133, 8.382, 10.684], [0.559, 6.25, 8.467], [9.084, 4.483, 5.699], [5.196, 9.336, 11.395], [1.488, 8.949, 7.27], [4.463, 3.83, 9.556], [8.576, 0.774, 6.119], [6.12, 1.372, 5.437], [6.996, 5.216, 7.4], [7.029, 0.372, 6.373], [2.239, 6.799, 10.633], [2.605, 8.134, 6.384], [6.599, 0.377, 7.998], [6.583, 7.89, 5.927], [1.448, 2.047, 19.342], [2.864, 0.303, 19.051], [6.492, 5.555, 24.582], [1.574, 0.307, 22.776], [4.287, 3.769, 20.364], [2.684, 9.054, 23.058], [1.109, 5.53, 17.32], [9.35, 3.805, 22.578], [5.54, 4.091, 18.615], [1.736, 5.599, 19.199], [0.588, 7.134, 19.938], [9.156, 3.628, 20.397], [4.05, 2.057, 24.546], [1.432, 9.103, 19.335], [0.098, 0.304, 24.163], [4.104, 0.308, 22.582], [9.299, 2.056, 24.537], [2.687, 2.057, 23.067], [7.934, 5.554, 23.054], [9.297, 5.56, 24.533], [6.494, 9.05, 24.582], [5.315, 1.92, 19.964], [1.241, 2.055, 24.59], [5.349, 0.301, 24.167], [4.101, 3.804, 22.583], [0.514, 4.077, 19.91], [2.871, 3.792, 18.93], [6.82, 3.802, 22.775], [4.32, 7.385, 20.373], [5.348, 7.302, 24.16], [9.829, 2.004, 19.17], [5.348, 3.803, 24.168], [7.936, 2.054, 23.06], [8.052, 3.967, 18.741], [2.974, 5.552, 20.899], [1.571, 3.805, 22.777], [5.478, 5.567, 20.755], [2.9, 8.975, 20.946], [9.348, 7.304, 22.571], [6.82, 0.303, 22.773], [7.508, 0.396, 18.813], [8.478, 5.04, 15.162], [6.577, 2.246, 18.147], [0.096, 3.805, 24.166], [6.824, 8.97, 18.288], [2.684, 5.556, 23.06], [1.24, 5.557, 24.584], [9.352, 0.308, 22.575], [8.186, 7.048, 18.691], [4.098, 7.302, 22.576], [6.493, 2.051, 24.586], [4.23, 0.299, 20.493], [8.114, 2.03, 21.008], [0.677, 0.317, 20.29], [9.112, 0.322, 20.328], [5.326, 9.442, 17.177], [2.974, 7.304, 18.858], [5.368, 9.193, 20.137], [2.908, 2.136, 20.959], [0.096, 7.304, 24.158], [8.097, 9.072, 20.966], [1.567, 7.305, 22.766], [4.051, 9.052, 24.533], [7.934, 9.053, 23.052], [6.783, 5.559, 19.264], [1.363, 1.93, 17.388], [6.818, 7.304, 22.765], [1.242, 9.051, 24.582], [9.19, 7.483, 20.37], [9.3, 9.055, 24.528], [4.049, 5.557, 24.538], [8.281, 5.554, 20.847], [4.288, 7.14, 16.571], [3.179, 0.087, 16.717], [10.056, 7.56, 16.731], [8.966, 9.996, 12.426], [1.269, 9.2, 17.395], [8.026, 9.075, 16.697], [4.434, 5.061, 15.289], [2.678, 5.459, 13.685], [9.788, 3.859, 16.926], [2.559, 1.672, 13.188], [1.484, 3.463, 14.433], [4.099, 0.131, 14.486], [5.654, 7.116, 18.652], [7.895, 2.192, 16.577], [7.923, 7.061, 13.825], [3.013, 3.577, 16.516], [10.118, 0.736, 14.505], [6.561, 0.105, 15.288], [9.725, 0.43, 16.972], [9.795, 9.142, 19.173], [5.716, 8.479, 14.286], [6.41, 3.714, 15.028], [5.579, 4.94, 11.788], [9.61, 3.288, 13.617]]}, "run_times": ["melt and quench of 2 cells with the learned potential PET-MAD, 64 runs (168 atoms): 3,206 to 5,577 s each on 4 vCPUs (AMD EPYC, Intel Xeon).", "r²SCAN relaxation, 128 runs (168 atoms): 98 to 1,326 s each on 16 vCPUs (AMD EPYC, Intel Xeon).", "HSE06 single point, 4 runs (168 atoms): 426 to 1,154 s each on 16 vCPUs (AMD EPYC, Intel Xeon)."]}